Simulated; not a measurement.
{"formula": "Sr2Rh4Sn3Bi", "space_group": "P-4m2", "property": "orbital make-up of the electronic states", "method": {"name": "r²SCAN, with Löwdin's projections of the states", "program": "our DFT code", "known_error": "In our tests on 61 crystals, our DFT code and VASP agreed within 0.05 eV on a centre and 1 point on a share nine times in ten, but another choice of orbitals often changes a share by 10 to 60% of itself, and typically moves a centre by 0.1 eV, or by 0.3 for an early metal's d and 0.7 for a metal's p."}, "notes": ["Our DFT code projects the states on free atoms' orbitals, made orthogonal by Löwdin's method, and our own script averages over energy, so counts and shares are approximate.", "A shell's centre is the mean energy of the middle 80% of its filled states, over all its element's atoms, and its marks are the means around their 10% and 90% points. Its count includes its share of the bonds, so a formally empty shell has one too.", "Energies are from the Fermi level, and states are counted down to −12 eV, or −17 for Sn 5s, Sn 5p, Bi 6s and Bi 6p. A shell may have gaps between its marks, so its centre is a mean and needn't be a level. Weight in a distant band can pull a mark far out, and the centre too.", "Densities of states are of both spins, and are converged to about 5%, except beside narrow peaks and in dips. Those at the Fermi level are averaged over about 0.1 eV, so beside a steep edge they take in its tail.", "The rest of the states lies in shells that aren't named, such as most elements' outer s, or in no orbital, as between the atoms. Most metals' empty p shells aren't projected on, so their neighbours' counts and shares take in part of that weight.", "The empty d shell of Sr is projected on for the shares, and not for the counts.", "The d shell of Sr is wide enough to take in part of the neighbours' states, so its weight at the Fermi level can be too high.", "These states are calculated without spin–orbit coupling, which would split Bi 6p and Sn 5p."], "structure": {"cell": {"a": 4.605, "c": 10.695}, "sites": [["Sr", "2g", 0, 0.5, 0.2425], ["Rh", "1a", 0, 0, 0], ["Rh", "1b", 0.5, 0.5, 0], ["Rh", "2g", 0, 0.5, 0.6323], ["Sn", "1c", 0.5, 0.5, 0.5], ["Sn", "2g", 0, 0.5, 0.8777], ["Bi", "1d", 0, 0, 0.5]], "relaxed_in": "r²SCAN", "starting_structure": "a calculated one from the Alexandria database"}, "values": {"filled_shells": {"Rh 4d": {"electrons_per_atom": 8.6, "centre_eV": -2.35, "lower_mark_eV": -3.9, "upper_mark_eV": -1.2}, "Sn 5s": {"electrons_per_atom": 1.5, "centre_eV": -7.84, "lower_mark_eV": -8.7, "upper_mark_eV": -3.7}, "Sn 5p": {"electrons_per_atom": 2.8, "centre_eV": -3.04, "lower_mark_eV": -4.8, "upper_mark_eV": -0.7}, "Bi 6s": {"electrons_per_atom": 1.7, "centre_eV": -11.58, "lower_mark_eV": -12.3, "upper_mark_eV": -5.7}, "Bi 6p": {"electrons_per_atom": 3.4, "centre_eV": -3.53, "lower_mark_eV": -6.4, "upper_mark_eV": -0.6}}, "states_at_the_fermi_level_per_eV_per_atom": 0.56, "mean_states_per_eV_per_atom_in_ranges_from_the_fermi_level": {"−1.5 to 0 eV": 0.56, "−0.3 to 0 eV": 0.46, "0 to 0.3 eV": 0.65, "0 to 1.5 eV": 0.52}, "shares_at_the_fermi_level_percent": {"Rh 4d": 43, "Sn 5p": 23, "Sr 4d": 15, "Bi 6p": 9, "Sn 5s": 3, "Bi 6s": 1, "the rest": 6}, "states_at_the_fermi_level_per_eV_per_atom_of_its_element": {"Sr 4d": 0.42, "Rh 4d": 0.6, "Sn 5s": 0.057, "Sn 5p": 0.43, "Bi 6s": 0.054, "Bi 6p": 0.48}}, "ground_state": {"method": "r²SCAN", "program": "our DFT code", "energy_above_hull_meV_per_atom": 52, "magnetic_order": "none"}, "notes_on_the_results": {"notes": ["Within 1.5 eV of the Fermi level the density of states, per eV and atom and averaged over about 0.1 eV, is highest (1.13) at the lower end of that range. Within 1.5 eV of the Fermi level it is lowest (0.35) at the upper end of that range."]}, "run_times": {"this_property": ["Our DFT code, r²SCAN single point with density of states, 2 runs (10 atoms, 256 k-points, 1,176-point k-mesh for the density of states): 39 to 45 s each on 16 vCPUs (AMD EPYC).", "Of these, the runs added for the analysis of the shells (methods run: r²SCAN) used 12 vCPU-minutes.", "Of these, the runs added for the analysis of the Fermi level (methods run: r²SCAN) used 10 vCPU-minutes.", "A calculation may also rest on runs that weren't added for it."]}}